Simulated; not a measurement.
{"formula": "HfZr2Ni3PdAs4", "space_group": "Pm", "property": "band gap", "method": {"name": "HSE06, without phonons or spin–orbit coupling, but for the values that name the coupling", "program": "dft", "known_error": "In our tests HSE06 closed several narrow gaps, of up to 0.3 eV, and an optical one of 0.75 eV. A zero can also be false where the real crystal has a lower symmetry."}, "values": {"band_gap_eV": 0.0, "band_gap_with_spin_orbit_eV": 0.0}, "structure": {"cell": {"a": 6.493, "b": 3.846, "c": 7.269, "beta": 91.23}, "sites": [["Hf", "1a", 0, 0, 0], ["Zr", "1a", 0.4911, 0, 0.8564], ["Zr", "1b", 0.9419, 0.5, 0.3797], ["Ni", "1a", 0.0818, 0, 0.6333], ["Ni", "1a", 0.6177, 0, 0.2394], ["Ni", "1b", 0.8328, 0.5, 0.7472], ["Pd", "1b", 0.3198, 0.5, 0.1289], ["As", "1a", 0.2367, 0, 0.3338], ["As", "1a", 0.7075, 0, 0.5582], ["As", "1b", 0.2063, 0.5, 0.781], ["As", "1b", 0.7118, 0.5, 0.0594]], "relaxed_in": "r²SCAN", "starting_structure": "a calculated one from the Open Quantum Materials Database"}, "ground_state": {"method": "r²SCAN", "program": "dft", "energy_above_hull_meV_per_atom": 38, "band_gap_eV": 0.0, "band_gap_with_spin_orbit_eV": 0.0, "magnetic_order": "none"}, "notes_on_the_results": {"notes": ["The valence and conduction bands overlap, by at least 0.44 eV.", "When HSE06 is made self-consistent with spin–orbit coupling, any gap is still under 0.05 eV."]}, "run_times": {"this_property": ["HSE06 single point with band energies (11 atoms, 105 k-points, bands at 15 k-points): 67 s on 16 vCPUs (AMD EPYC).", "HSE06+SOC single point with band energies (11 atoms, 105 k-points, bands at 5 k-points): 5.0 min on 32 vCPUs (AMD EPYC).", "Together these used 3.0 vCPU-hours."]}}